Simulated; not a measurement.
{"formula": "C13H8Br2ClNO", "space_group": "P-1", "property": "spin–orbit splittings at the band edges", "method": {"name": "r²SCAN with spin–orbit coupling", "program": "dft", "known_error": "In our tests on 11 semiconductors with no atom heavier than tellurium, r²SCAN's split-off energies were typically 5% under the measured ones (in Carrier and Wei, arXiv:cond-mat/0403409), while its gaps are usually too narrow, and its spin splittings have had only one test against measurement (Sakano et al., arXiv:1205.3005)."}, "notes": ["The bands, and so the gap, were made self-consistent with spin–orbit coupling, with no atom moved.", "The crystal has an inversion, which with time reversal keeps every level twofold, so no band's spins are split.", "Coordinates of k are in the reciprocal axes of the conventional cell.", "The remaining notes are on the crystal's structure and ground state.", "In a crystal of molecules, the gap in r²SCAN+rVV10 was typically 35 to 45% narrower than by G₀W₀ in our tests."], "structure": {"cell": {"a": 7.776, "b": 8.374, "c": 10.878, "alpha": 86.63, "beta": 74.21, "gamma": 65.13}, "sites": [["C", "2i", 0.0132, 0.1038, 0.159], ["C", "2i", 0.0363, 0.6615, 0.6509], ["C", "2i", 0.0728, 0.1577, 0.356], ["C", "2i", 0.0959, 0.0409, 0.2594], ["C", "2i", 0.0928, 0.7157, 0.8461], ["C", "2i", 0.1182, 0.5969, 0.7517], ["C", "2i", 0.2748, 0.9467, 0.4694], ["C", "2i", 0.318, 0.0329, 0.6691], ["C", "2i", 0.3581, 0.9007, 0.5764], ["C", "2i", 0.4103, 0.9826, 0.7681], ["C", "2i", 0.4374, 0.3196, 0.3104], ["C", "2i", 0.4708, 0.1917, 0.2195], ["C", "2i", 0.4824, 0.725, 0.5873], ["H", "2i", 0.0324, 0.0113, 0.0856], ["H", "2i", 0.0542, 0.5709, 0.5763], ["H", "2i", 0.1773, 0.8999, 0.2613], ["H", "2i", 0.1527, 0.2023, 0.5818], ["H", "2i", 0.198, 0.4564, 0.7568], ["H", "2i", 0.3218, 0.8401, 0.3974], ["H", "2i", 0.4025, 0.2279, 0.1416], ["H", "2i", 0.514, 0.6257, 0.5148], ["O", "2i", 0.1997, 0.2001, 0.6616], ["N", "2i", 0.1529, 0.1067, 0.46], ["Br", "2i", 0.203, 0.632, 0.9857], ["Br", "2i", 0.3731, 0.1628, 0.8825], ["Cl", "2i", 0.2897, 0.5387, 0.2941]], "relaxed_in": "r²SCAN+rVV10", "starting_structure": "a measured one from the Crystallography Open Database"}, "values": {"r²SCAN_gap_without_the_coupling_eV": 2.25, "r²SCAN_gap_with_the_coupling_eV": 2.25, "valence_top_at": "near k = (0.25, −0.33, 0.42)", "conduction_bottom_at": "Γ", "valence_spin_splitting_meV": 0, "valence_spin_splitting_coefficient_α_eV_Å": 0, "conduction_spin_splitting_meV": 0, "conduction_spin_splitting_coefficient_α_eV_Å": 0}, "ground_state": {"method": "r²SCAN+rVV10", "program": "dft", "energy_above_hull_meV_per_atom": 295, "magnetic_order": "none"}, "notes_on_the_results": {"notes": ["Without the coupling, neither edge is a threefold level that lies clear of the other bands, so no split-off energy is given."]}, "run_times": {"this_property": ["r²SCAN single point, 2 runs (52 atoms): 12 s (18 k-points) and 33 s (75 k-points) on 16 vCPUs (Intel Xeon).", "r²SCAN single point with band energies, 3 runs (52 atoms, 18 k-points): from 18 s (bands at 15 k-points) to 42 s (bands at 93 k-points) on 16 vCPUs (Intel Xeon), summing to 85 s.", "r²SCAN+SOC single point with band energies (52 atoms, 18 k-points, with a search for the band edges over many further k-points): 36 s on 16 vCPUs (Intel Xeon).", "Together these used 44 vCPU-minutes."]}}